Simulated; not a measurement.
{"formula": "Cs2Na2ZnAs2", "space_group": "R-3m", "property": "spin–orbit splittings at the band edges", "method": {"name": "r²SCAN with spin–orbit coupling", "program": "dft", "known_error": "In our tests on 11 semiconductors with no atom heavier than tellurium, r²SCAN's split-off energies were typically 5% under the measured ones (in Carrier and Wei, arXiv:cond-mat/0403409), while its gaps are usually too narrow, and its spin splittings have had only one test against measurement (Sakano et al., arXiv:1205.3005)."}, "notes": ["The bands, and so the gap, were made self-consistent with spin–orbit coupling, with no atom moved.", "The crystal has an inversion, which with time reversal keeps every level twofold, so no band's spins are split."], "caution": "The crystal's structure or ground state is in some doubt; see the notes after the results.", "values": {"r²SCAN_gap_without_the_coupling_eV": 1.1, "r²SCAN_gap_with_the_coupling_eV": 1.03, "valence_top_at": "Γ", "conduction_bottom_at": "Γ", "valence_spin_splitting_meV": 0, "valence_spin_splitting_coefficient_α_eV_Å": 0, "conduction_spin_splitting_meV": 0, "conduction_spin_splitting_coefficient_α_eV_Å": 0}, "structure": {"cell": {"a": 5.36, "c": 30.219}, "sites": [["Cs", "6c", 0, 0, 0.2054], ["Na", "6c", 0, 0, 0.3802], ["Zn", "3a", 0, 0, 0], ["As", "6c", 0, 0, 0.0751]], "relaxed_in": "r²SCAN+rVV10", "starting_structure": "a calculated one from the Open Quantum Materials Database"}, "ground_state": {"method": "r²SCAN+rVV10", "program": "dft", "energy_above_hull_meV_per_atom": 72, "magnetic_order": "none"}, "notes_on_the_results": {"notes": ["Without the coupling, neither edge is a threefold level that lies clear of the other bands, so no split-off energy is given.", "The remaining notes are on the crystal's structure and ground state.", "At its size, the gap in r²SCAN+rVV10 is typically 20 to 40% too narrow, by our tests, and can be under half the real one."]}, "run_times": {"this_property": ["r²SCAN single point, 2 runs (7 atoms): 3 s (49 k-points) and 7 s (196 k-points) on 4 vCPUs (Intel Xeon).", "r²SCAN single point with band energies, 2 runs (7 atoms, 49 k-points): 5 s (bands at 21 k-points) and 8 s (bands at 36 k-points) on 4 vCPUs (Intel Xeon).", "r²SCAN+SOC single point with band energies (7 atoms, 49 k-points, with a search for the band edges over many further k-points): 10 s on 16 vCPUs (Intel Xeon).", "Together these used 4.2 vCPU-minutes."]}}